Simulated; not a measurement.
{"material": "amorphous Si₀.₆Ca₀.₄O₁.₆ on Si₃Ge", "family": "amorphous insulators on silicon, germanium and other cubic channels", "design": {"channel": "Si3Ge", "host": "Si", "guest": "Ca", "share": 0.4, "nitrogen": 0}, "what": "one periodic stack of amorphous Si₀.₆Ca₀.₄O₁.₆ and Si₃Ge(001), with two interfaces", "formula": "Ca20Ge24O96Si94", "method": "A stack is periodic, with two abrupt interfaces on Si₃Ge(001), and has no native oxide, interlayer, hydrogen or fixed charge. The insulator has just enough extra anions to take the electrons of the faces' cut bonds. The channel is an unstrained, ordered cell of eight atoms, and not a random alloy. The insulator was melted and quenched between the faces by the learned potential PET-MAD, with every mass set to 25 u, under restraints that keep the channel whole, its back bonds free of anions, the anions apart and the film unpolarised. Then r²SCAN relaxed it for up to about eight steps at one k-point, with the channel's inner planes held, and lined up the two sides by the potentials at their atoms. The insulator's edges are medians over 6 cells of the glass alone, which PET-MAD quenched and r²SCAN relaxed. They are from PBE0 with 1/ε∞ of exact exchange, in one snapshot of PET-MAD's zero-point and 300 K vibrations. The channel's edges are HSE06's at r²SCAN's lattice, with the valence edge raised as spin–orbit coupling raises r²SCAN's. The code is our DFT code, but for the channel's lattice and spin–orbit shift and the glass's ε∞, which are VASP's.", "check_against_measurements": {"summary": "This method failed its check, against internal photoemission from one group on 12 channels and photoemission from seven groups on silicon. Between channels, a change in the insulator's conduction edge over the channel's valence edge was 0.68 eV off (root mean square), where 0.5 was allowed and predicting no change gives 0.70. A change of insulator was 0.69 eV off for electrons, against 0.64, and 0.87 for holes, against 0.92. Without silica, both were about twice as far off as predicting no change. Against internal photoemission, the conduction edges of insulators other than silica lay 0.5 eV too low on silicon, on average, and 0.5 eV too high on germanium. Barriers for holes were 0.7 eV too high on average, and Al₂O₃'s and HfO₂'s on silicon 0.9 to 2.3 eV too high. Nine of the alloy channels weren't compared, SiGe among them. The channel's gap, which the barrier for electrons subtracts, is unchecked, as are the density, the permittivity and the bonds.", "properties": {}}, "caveats": ["The potential feels no long-range field, and it sets where the ions near the interface end up, and so the interface's dipole. Melting eight pairs again in r²SCAN moved their mean barriers by up to 0.7 eV, and the standard errors leave that out.", "A stack has a gap if r²SCAN gives it over 0.3 eV at its one k-point. The others are averaged in, and the mean is unsound if they are the majority.", "By our own rule, a cell is partly crystallised if its cations' strongest Bragg peak is over half a perfect crystal's. Glassy ones have 0.15 to 0.4 of it, and some lie between.", "The hybrid's gaps of these glasses can miss those of real films by about 2 eV either way. Silica's is 9.9 eV against a measured 8.9 (Afanas'ev and Stesmans, 2000)."], "against_photoemission": "This very pair wasn't compared. In the check's Si₀.₆Hf₀.₄O₂ on Si, the insulator's conduction edge over the channel's valence edge is 0.28 eV above one group's measured value, and the barrier for holes is 1.22 eV above one group's measured value. In the check's SiO₂ on Si, the insulator's conduction edge over the channel's valence edge is 0.11 eV below the median of 3 series of measurements (whose values span 0.2 eV), and the barrier for holes is 1.13 eV above the median of 5 series of measurements (whose values span 0.5 eV). This design may miss by another amount.", "this_stack": {"electron_barrier_ev": 1.342, "hole_barrier_ev": 5.628, "r2scan_gap_at_one_k_point_ev": 1.074}, "mean_of_all_stacks": {"electron_barrier_ev": 2.541, "hole_barrier_ev": 4.429, "percent_with_a_gap": 90.0}, "partly_crystallised": false, "strongest_bragg_peak_of_the_cations": 0.211, "mean_atom_of_the_channel_faces": {"bonds_to_insulator_anions": 2.125, "bonds_to_insulator_cations": 0.0, "bonds_along_the_face": 0.0, "share_with_under_four_bonds": 0.0}, "largest_force_left_ev_angstrom": 0.279, "quench_ps": 13.8, "structure_from_learned_potential": {"lattice_angstrom": [[10.99, 0.0, 0.0], [0.0, 10.99, 0.0], [0.0, 0.0, 35.002]], "sites_fractional": [["Si", 0.9571, 0.9488, 0.3976], ["Si", 0.2501, 0.2561, 0.3934], ["Si", 0.9806, 0.4773, 0.3944], ["Si", 0.2653, 0.7629, 0.3895], ["Si", 0.4745, 0.9713, 0.3919], ["Si", 0.7801, 0.2592, 0.3982], ["Si", 0.5533, 0.5467, 0.3952], ["Si", 0.754, 0.7501, 0.3842], ["Ge", 0.1221, 0.3741, 0.3535], ["Si", 0.3803, 0.1305, 0.3559], ["Ge", 0.1153, 0.8695, 0.3547], ["Si", 0.3881, 0.6261, 0.355], ["Ge", 0.6344, 0.3736, 0.3586], ["Si", 0.8779, 0.1161, 0.3576], ["Ge", 0.619, 0.8758, 0.3503], ["Si", 0.8829, 0.6185, 0.3521], ["Si", 0.9987, 0.243, 0.3152], ["Ge", 0.2479, 0.0041, 0.3158], ["Si", 0.9994, 0.7471, 0.3131], ["Ge", 0.2546, 0.5013, 0.3154], ["Si", 0.5033, 0.2537, 0.3162], ["Ge", 0.7519, 0.0048, 0.314], ["Si", 0.498, 0.7475, 0.3123], ["Ge", 0.7505, 0.4974, 0.3139], ["Si", 0.1236, 0.1264, 0.2747], ["Si", 0.3764, 0.3736, 0.2747], ["Si", 0.1236, 0.6264, 0.2747], ["Si", 0.3764, 0.8736, 0.2747], ["Si", 0.6236, 0.1264, 0.2747], ["Si", 0.8764, 0.3736, 0.2747], ["Si", 0.6236, 0.6264, 0.2747], ["Si", 0.8764, 0.8736, 0.2747], ["Si", 0.9986, 0.0014, 0.2364], ["Si", 0.2514, 0.2486, 0.2364], ["Si", 0.9986, 0.5014, 0.2364], ["Si", 0.2514, 0.7486, 0.2364], ["Si", 0.4986, 0.0014, 0.2364], ["Si", 0.7514, 0.2486, 0.2364], ["Si", 0.4986, 0.5014, 0.2364], ["Si", 0.7514, 0.7486, 0.2364], ["Ge", 0.1236, 0.3736, 0.1971], ["Si", 0.3764, 0.1264, 0.1971], ["Ge", 0.1236, 0.8736, 0.1971], ["Si", 0.3764, 0.6264, 0.1971], ["Ge", 0.6236, 0.3736, 0.1971], ["Si", 0.8764, 0.1264, 0.1971], ["Ge", 0.6236, 0.8736, 0.1971], ["Si", 0.8764, 0.6264, 0.1971], ["Si", 0.9986, 0.2486, 0.157], ["Ge", 0.2514, 0.0014, 0.157], ["Si", 0.9986, 0.7486, 0.157], ["Ge", 0.2514, 0.5014, 0.157], ["Si", 0.4986, 0.2486, 0.157], ["Ge", 0.7514, 0.0014, 0.157], ["Si", 0.4986, 0.7486, 0.157], ["Ge", 0.7514, 0.5014, 0.157], ["Si", 0.1236, 0.1264, 0.1177], ["Si", 0.3764, 0.3736, 0.1177], ["Si", 0.1236, 0.6264, 0.1177], ["Si", 0.3764, 0.8736, 0.1177], ["Si", 0.6236, 0.1264, 0.1177], ["Si", 0.8764, 0.3736, 0.1177], ["Si", 0.6236, 0.6264, 0.1177], ["Si", 0.8764, 0.8736, 0.1177], ["Si", 0.9891, 0.0081, 0.0774], ["Si", 0.2444, 0.2532, 0.0797], ["Si", 0.0013, 0.4931, 0.0772], ["Si", 0.2478, 0.7557, 0.08], ["Si", 0.502, 0.9988, 0.0806], ["Si", 0.7541, 0.2462, 0.08], ["Si", 0.5011, 0.506, 0.0786], ["Si", 0.7478, 0.7544, 0.0777], ["Ge", 0.1195, 0.3548, 0.0324], ["Si", 0.375, 0.1283, 0.0463], ["Ge", 0.1114, 0.8728, 0.0403], ["Si", 0.3886, 0.6503, 0.0417], ["Ge", 0.6259, 0.3693, 0.0422], ["Si", 0.8798, 0.144, 0.0368], ["Ge", 0.6268, 0.8887, 0.0367], ["Si", 0.8809, 0.6293, 0.042], ["Si", 0.1097, 0.2435, 0.9682], ["Ge", 0.2471, 0.007, 0.0065], ["Si", 0.029, 0.7143, 0.0016], ["Ge", 0.2539, 0.5222, 0.0085], ["Si", 0.51, 0.2286, 0.0069], ["Ge", 0.743, 0.0305, 0.9934], ["Si", 0.4653, 0.8064, 0.998], ["Ge", 0.7611, 0.496, 0.0046], ["O", 0.3067, 0.676, 0.7069], ["Ca", 0.0773, 0.4042, 0.6154], ["Si", 0.2364, 0.8084, 0.6918], ["O", 0.4207, 0.3786, 0.906], ["Ca", 0.0971, 0.3979, 0.478], ["Si", 0.6392, 0.6737, 0.9442], ["Ca", 0.878, 0.7694, 0.6904], ["O", 0.5502, 0.9614, 0.5168], ["O", 0.5723, 0.6148, 0.827], ["O", 0.2035, 0.4608, 0.6667], ["O", 0.8698, 0.9248, 0.98], ["O", 0.8075, 0.9787, 0.7096], ["Si", 0.8944, 0.4648, 0.5414], ["O", 0.1338, 0.9745, 0.601], ["O", 0.0558, 0.1882, 0.4807], ["O", 0.6414, 0.6417, 0.5921], ["Ca", 0.4922, 0.0068, 0.6371], ["O", 0.6477, 0.1713, 0.7207], ["Si", 0.0725, 0.7854, 0.7564], ["O", 0.3342, 0.9053, 0.7043], ["O", 0.7895, 0.6387, 0.8571], ["Si", 0.1269, 0.9883, 0.813], ["Ca", 0.3217, 0.598, 0.6382], ["Si", 0.4154, 0.3912, 0.4567], ["O", 0.0256, 0.6055, 0.8728], ["O", 0.9892, 0.7396, 0.9574], ["Ca", 0.4374, 0.0908, 0.4809], ["Ca", 0.4283, 0.0856, 0.7279], ["Si", 0.6977, 0.159, 0.913], ["Si", 0.2813, 0.6062, 0.7488], ["O", 0.1742, 0.214, 0.626], ["O", 0.0373, 0.5156, 0.4338], ["O", 0.5509, 0.1689, 0.9017], ["O", 0.8129, 0.1889, 0.7749], ["O", 0.4182, 0.723, 0.4803], ["O", 0.8764, 0.3727, 0.4016], ["Ca", 0.8534, 0.1884, 0.4917], ["O", 0.5971, 0.8793, 0.5906], ["O", 0.672, 0.7652, 0.5274], ["O", 0.141, 0.6253, 0.9922], ["O", 0.5135, 0.5811, 0.5324], ["O", 0.743, 0.2788, 0.9368], ["Ca", 0.7933, 0.5985, 0.7787], ["Si", 0.8828, 0.8367, 0.9435], ["O", 0.7588, 0.7572, 0.9378], ["O", 0.9724, 0.8316, 0.6344], ["O", 0.5667, 0.9724, 0.696], ["O", 0.5278, 0.7677, 0.9564], ["O", 0.0356, 0.4212, 0.7225], ["Si", 0.3629, 0.1258, 0.8211], ["O", 0.3618, 0.9055, 0.983], ["O", 0.9264, 0.4334, 0.6558], ["O", 0.1134, 0.7518, 0.5763], ["Si", 0.0846, 0.0879, 0.6272], ["Si", 0.9048, 0.4463, 0.7008], ["Ca", 0.8155, 0.28, 0.6328], ["O", 0.3413, 0.4808, 0.4877], ["O", 0.2126, 0.7871, 0.6453], ["O", 0.1917, 0.8846, 0.8398], ["O", 0.8742, 0.4235, 0.8927], ["O", 0.0163, 0.9878, 0.4395], ["O", 0.6489, 0.5769, 0.9779], ["O", 0.6668, 0.3765, 0.767], ["Si", 0.4999, 0.6965, 0.7952], ["Ca", 0.775, 0.3034, 0.8297], ["Si", 0.6499, 0.6287, 0.5458], ["O", 0.9299, 0.7683, 0.7622], ["Si", 0.7369, 0.2684, 0.7446], ["O", 0.8894, 0.4714, 0.8201], ["O", 0.2103, 0.2583, 0.7055], ["O", 0.6509, 0.6636, 0.4103], ["O", 0.8947, 0.3909, 0.581], ["Ca", 0.8191, 0.96, 0.6142], ["O", 0.3447, 0.8193, 0.8899], ["O", 0.7808, 0.154, 0.8752], ["O", 0.7684, 0.548, 0.5363], ["O", 0.7547, 0.199, 0.4385], ["O", 0.3752, 0.1421, 0.6658], ["O", 0.1374, 0.057, 0.6707], ["O", 0.3054, 0.3456, 0.4277], ["Si", 0.8695, 0.3557, 0.9341], ["O", 0.3668, 0.87, 0.4008], ["O", 0.9085, 0.3788, 0.5053], ["O", 0.4379, 0.1747, 0.785], ["O", 0.7086, 0.7901, 0.6513], ["O", 0.8436, 0.8487, 0.4087], ["O", 0.1529, 0.1016, 0.9734], ["O", 0.426, 0.2901, 0.9742], ["Ca", 0.5216, 0.9277, 0.9083], ["O", 0.476, 0.2814, 0.4777], ["Ca", 0.9585, 0.076, 0.8897], ["O", 0.9477, 0.1253, 0.6208], ["O", 0.5782, 0.3409, 0.8484], ["O", 0.4069, 0.0008, 0.843], ["Si", 0.2347, 0.1726, 0.6686], ["O", 0.6057, 0.6102, 0.9039], ["O", 0.172, 0.6813, 0.7694], ["O", 0.1053, 0.9224, 0.7715], ["O", 0.2583, 0.4632, 0.7411], ["O", 0.8463, 0.5716, 0.7155], ["O", 0.2007, 0.7164, 0.427], ["O", 0.3994, 0.7891, 0.8124], ["Ca", 0.5849, 0.818, 0.4636], ["Si", 0.6498, 0.9078, 0.5451], ["Si", 0.1211, 0.0885, 0.4543], ["O", 0.9846, 0.2542, 0.9402], ["O", 0.5996, 0.1281, 0.99], ["Si", 0.1486, 0.6193, 0.5581], ["O", 0.3271, 0.5059, 0.9625], ["O", 0.2101, 0.535, 0.5897], ["O", 0.7155, 0.0341, 0.9376], ["O", 0.6176, 0.8186, 0.8657], ["Si", 0.9046, 0.5382, 0.8611], ["O", 0.0994, 0.7983, 0.7098], ["O", 0.5053, 0.4887, 0.4354], ["O", 0.2237, 0.0982, 0.8071], ["Ca", 0.486, 0.3844, 0.7939], ["O", 0.8724, 0.4472, 0.9698], ["O", 0.5323, 0.9924, 0.4336], ["O", 0.5941, 0.7411, 0.7635], ["O", 0.771, 0.9844, 0.5515], ["Si", 0.1022, 0.8339, 0.6148], ["O", 0.4071, 0.5955, 0.7734], ["O", 0.9988, 0.0341, 0.8277], ["Si", 0.6916, 0.053, 0.6939], ["Si", 0.3405, 0.8665, 0.8475], ["Ca", 0.2304, 0.8156, 0.4772], ["Si", 0.3465, 0.3721, 0.9454], ["Si", 0.6087, 0.7557, 0.6198], ["O", 0.2562, 0.6531, 0.5267], ["O", 0.818, 0.3252, 0.7092], ["Si", 0.1727, 0.4031, 0.7074], ["O", 0.1652, 0.1554, 0.4149], ["O", 0.6956, 0.0969, 0.6488], ["O", 0.4783, 0.7386, 0.6404], ["Si", 0.6482, 0.6782, 0.8644], ["O", 0.2351, 0.0192, 0.474], ["O", 0.2126, 0.3084, 0.9413], ["O", 0.0276, 0.5525, 0.5399], ["Ca", 0.1179, 0.7529, 0.8988], ["Si", 0.4851, 0.2819, 0.8778], ["Ca", 0.5262, 0.7799, 0.7045], ["O", 0.9487, 0.8877, 0.9058], ["Si", 0.3895, 0.6083, 0.5065], ["Ca", 0.8797, 0.9993, 0.7716], ["O", 0.367, 0.2302, 0.8538]]}, "structure_after_r2scan": {"lattice_angstrom": [[10.99, 0.0, 0.0], [0.0, 10.99, 0.0], [0.0, 0.0, 35.002]], "sites_fractional": [["Si", 0.9532, 0.9542, 0.3963], ["Si", 0.2536, 0.2518, 0.3916], ["Si", 0.9745, 0.4707, 0.3935], ["Si", 0.2614, 0.7643, 0.3911], ["Si", 0.4738, 0.9699, 0.3934], ["Si", 0.7656, 0.2607, 0.3912], ["Si", 0.5474, 0.5491, 0.3948], ["Si", 0.7514, 0.7507, 0.3842], ["Ge", 0.1197, 0.3698, 0.3537], ["Si", 0.3865, 0.1307, 0.3558], ["Ge", 0.1131, 0.8703, 0.3554], ["Si", 0.3832, 0.6287, 0.356], ["Ge", 0.6282, 0.3837, 0.3559], ["Si", 0.8741, 0.1168, 0.3556], ["Ge", 0.6162, 0.876, 0.3508], ["Si", 0.8803, 0.6177, 0.3528], ["Si", 0.9975, 0.2415, 0.3142], ["Ge", 0.2486, 0.0042, 0.3162], ["Si", 0.9989, 0.7463, 0.3134], ["Ge", 0.2534, 0.5005, 0.3155], ["Si", 0.5034, 0.2542, 0.3149], ["Ge", 0.7498, 0.0024, 0.3131], ["Si", 0.4963, 0.7463, 0.3124], ["Ge", 0.752, 0.5011, 0.3125], ["Si", 0.1236, 0.1264, 0.2747], ["Si", 0.3764, 0.3736, 0.2747], ["Si", 0.1236, 0.6264, 0.2747], ["Si", 0.3764, 0.8736, 0.2747], ["Si", 0.6236, 0.1264, 0.2747], ["Si", 0.8764, 0.3736, 0.2747], ["Si", 0.6236, 0.6264, 0.2747], ["Si", 0.8764, 0.8736, 0.2747], ["Si", 0.9986, 0.0014, 0.2364], ["Si", 0.2514, 0.2486, 0.2364], ["Si", 0.9986, 0.5014, 0.2364], ["Si", 0.2514, 0.7486, 0.2364], ["Si", 0.4986, 0.0014, 0.2364], ["Si", 0.7514, 0.2486, 0.2364], ["Si", 0.4986, 0.5014, 0.2364], ["Si", 0.7514, 0.7486, 0.2364], ["Ge", 0.1236, 0.3736, 0.1971], ["Si", 0.3764, 0.1264, 0.1971], ["Ge", 0.1236, 0.8736, 0.1971], ["Si", 0.3764, 0.6264, 0.1971], ["Ge", 0.6236, 0.3736, 0.1971], ["Si", 0.8764, 0.1264, 0.1971], ["Ge", 0.6236, 0.8736, 0.1971], ["Si", 0.8764, 0.6264, 0.1971], ["Si", 0.9986, 0.2486, 0.157], ["Ge", 0.2514, 0.0014, 0.157], ["Si", 0.9986, 0.7486, 0.157], ["Ge", 0.2514, 0.5014, 0.157], ["Si", 0.4986, 0.2486, 0.157], ["Ge", 0.7514, 0.0014, 0.157], ["Si", 0.4986, 0.7486, 0.157], ["Ge", 0.7514, 0.5014, 0.157], ["Si", 0.1236, 0.1264, 0.1177], ["Si", 0.3764, 0.3736, 0.1177], ["Si", 0.1236, 0.6264, 0.1177], ["Si", 0.3764, 0.8736, 0.1177], ["Si", 0.6236, 0.1264, 0.1177], ["Si", 0.8764, 0.3736, 0.1177], ["Si", 0.6236, 0.6264, 0.1177], ["Si", 0.8764, 0.8736, 0.1177], ["Si", 0.9872, 0.0089, 0.0775], ["Si", 0.2447, 0.253, 0.0795], ["Si", 0.0033, 0.4905, 0.0777], ["Si", 0.2467, 0.7564, 0.0801], ["Si", 0.5024, 0.9973, 0.0809], ["Si", 0.7547, 0.2449, 0.08], ["Si", 0.5015, 0.5058, 0.0786], ["Si", 0.7475, 0.7535, 0.0784], ["Ge", 0.1211, 0.3557, 0.0315], ["Si", 0.3762, 0.1278, 0.0468], ["Ge", 0.1097, 0.8735, 0.0398], ["Si", 0.3858, 0.6492, 0.042], ["Ge", 0.6246, 0.3672, 0.0418], ["Si", 0.8891, 0.1533, 0.0363], ["Ge", 0.626, 0.8853, 0.0367], ["Si", 0.8818, 0.6267, 0.0436], ["Si", 0.1113, 0.2448, 0.969], ["Ge", 0.248, 0.008, 0.0071], ["Si", 0.0276, 0.7102, 0.0027], ["Ge", 0.2531, 0.5245, 0.0081], ["Si", 0.5106, 0.2242, 0.0064], ["Ge", 0.7459, 0.0319, 0.9984], ["Si", 0.4614, 0.8036, 1.0], ["Ge", 0.7638, 0.4941, 0.006], ["O", 0.2858, 0.6747, 0.7125], ["Ca", 0.0597, 0.4068, 0.6167], ["Si", 0.2203, 0.8091, 0.6984], ["O", 0.4216, 0.3772, 0.9064], ["Ca", 0.1197, 0.4159, 0.4755], ["Si", 0.6337, 0.671, 0.9462], ["Ca", 0.8614, 0.7641, 0.6937], ["O", 0.5085, 0.9473, 0.5223], ["O", 0.5533, 0.602, 0.8303], ["O", 0.177, 0.4604, 0.6709], ["O", 0.8664, 0.9223, 0.9817], ["O", 0.7903, 0.9705, 0.714], ["Si", 0.8872, 0.4726, 0.5453], ["O", 0.1205, 0.9761, 0.6058], ["O", 0.0602, 0.2129, 0.4723], ["O", 0.626, 0.6254, 0.597], ["Ca", 0.5042, 0.0202, 0.6345], ["O", 0.631, 0.1633, 0.7252], ["Si", 0.0536, 0.7858, 0.7612], ["O", 0.3159, 0.9043, 0.7136], ["O", 0.7769, 0.6268, 0.8556], ["Si", 0.116, 0.9916, 0.8175], ["Ca", 0.3049, 0.5919, 0.6456], ["Si", 0.4133, 0.389, 0.4559], ["O", 0.0159, 0.6099, 0.8724], ["O", 0.9743, 0.7302, 0.9593], ["Ca", 0.4285, 0.0888, 0.4813], ["Ca", 0.4144, 0.0872, 0.7288], ["Si", 0.6971, 0.1573, 0.9141], ["Si", 0.2597, 0.604, 0.7541], ["O", 0.1627, 0.2157, 0.6286], ["O", 0.0311, 0.5144, 0.4326], ["O", 0.5493, 0.1638, 0.9029], ["O", 0.8041, 0.1872, 0.7759], ["O", 0.4062, 0.7182, 0.4854], ["O", 0.8725, 0.3628, 0.4057], ["Ca", 0.8619, 0.2632, 0.4692], ["O", 0.5264, 0.8435, 0.595], ["O", 0.6449, 0.7576, 0.5336], ["O", 0.1415, 0.6275, 0.9891], ["O", 0.4961, 0.5674, 0.5365], ["O", 0.7419, 0.2787, 0.9371], ["Ca", 0.7821, 0.5928, 0.7814], ["Si", 0.8746, 0.8336, 0.9455], ["O", 0.7472, 0.7613, 0.9376], ["O", 0.9672, 0.8221, 0.6385], ["O", 0.5509, 0.9703, 0.696], ["O", 0.5203, 0.7617, 0.9578], ["O", 0.0136, 0.3957, 0.7242], ["Si", 0.3525, 0.1291, 0.8211], ["O", 0.3623, 0.9054, 0.9839], ["O", 0.908, 0.4292, 0.6571], ["O", 0.1278, 0.7577, 0.5817], ["Si", 0.0726, 0.0905, 0.6313], ["Si", 0.8871, 0.4369, 0.7022], ["Ca", 0.7986, 0.2778, 0.6322], ["O", 0.3345, 0.4763, 0.4869], ["O", 0.2059, 0.7926, 0.6517], ["O", 0.1863, 0.891, 0.8437], ["O", 0.8723, 0.4199, 0.8923], ["O", 0.0091, 0.9994, 0.4383], ["O", 0.6503, 0.5762, 0.9797], ["O", 0.6559, 0.3747, 0.7691], ["Si", 0.4836, 0.6892, 0.7995], ["Ca", 0.7764, 0.3, 0.8316], ["Si", 0.6313, 0.6182, 0.5505], ["O", 0.9107, 0.7669, 0.7656], ["Si", 0.722, 0.2646, 0.7467], ["O", 0.8897, 0.4685, 0.8197], ["O", 0.2142, 0.2593, 0.7077], ["O", 0.6465, 0.6634, 0.4105], ["O", 0.8803, 0.382, 0.5813], ["Ca", 0.8135, 0.9531, 0.6201], ["O", 0.3494, 0.8343, 0.8928], ["O", 0.7783, 0.154, 0.8756], ["O", 0.7519, 0.5418, 0.5395], ["O", 0.7206, 0.2021, 0.4303], ["O", 0.367, 0.1359, 0.6653], ["O", 0.128, 0.0616, 0.6746], ["O", 0.3034, 0.345, 0.4266], ["Si", 0.8687, 0.3553, 0.9347], ["O", 0.3623, 0.8727, 0.4017], ["O", 0.9283, 0.412, 0.5064], ["O", 0.4213, 0.183, 0.7845], ["O", 0.6948, 0.7967, 0.6494], ["O", 0.843, 0.851, 0.4074], ["O", 0.1542, 0.1015, 0.9725], ["O", 0.4256, 0.2839, 0.9735], ["Ca", 0.5317, 0.9218, 0.9121], ["O", 0.4701, 0.2803, 0.4785], ["Ca", 0.95, 0.0717, 0.8963], ["O", 0.9353, 0.1247, 0.6255], ["O", 0.5785, 0.333, 0.8496], ["O", 0.4034, 0.0018, 0.8389], ["Si", 0.2287, 0.1734, 0.6702], ["O", 0.6006, 0.6059, 0.906], ["O", 0.1515, 0.6808, 0.7746], ["O", 0.0861, 0.9217, 0.7768], ["O", 0.2297, 0.4635, 0.7456], ["O", 0.8375, 0.5652, 0.7178], ["O", 0.202, 0.7185, 0.4299], ["O", 0.3838, 0.7826, 0.8159], ["Ca", 0.572, 0.8112, 0.4662], ["Si", 0.5975, 0.8902, 0.5534], ["Si", 0.1192, 0.0951, 0.4522], ["O", 0.9846, 0.2558, 0.9408], ["O", 0.5992, 0.1239, 0.9884], ["Si", 0.1415, 0.6204, 0.5644], ["O", 0.331, 0.5052, 0.9626], ["O", 0.2047, 0.5328, 0.5947], ["O", 0.7223, 0.032, 0.9369], ["O", 0.6103, 0.8099, 0.8637], ["Si", 0.8996, 0.5347, 0.861], ["O", 0.0814, 0.7997, 0.7148], ["O", 0.5037, 0.4877, 0.4357], ["O", 0.2111, 0.1018, 0.8091], ["Ca", 0.4779, 0.3851, 0.7983], ["O", 0.8708, 0.4513, 0.9689], ["O", 0.5268, 0.9846, 0.4365], ["O", 0.5789, 0.7312, 0.7676], ["O", 0.7035, 0.9739, 0.5692], ["Si", 0.0983, 0.8349, 0.6199], ["O", 0.3873, 0.5903, 0.7775], ["O", 0.9884, 0.0373, 0.8326], ["Si", 0.6779, 0.0481, 0.6976], ["Si", 0.3357, 0.8726, 0.8499], ["Ca", 0.224, 0.8199, 0.4797], ["Si", 0.3471, 0.3707, 0.9461], ["Si", 0.5857, 0.7371, 0.625], ["O", 0.2371, 0.6352, 0.5283], ["O", 0.7925, 0.3213, 0.7091], ["Si", 0.1538, 0.3969, 0.7111], ["O", 0.182, 0.1393, 0.4123], ["O", 0.6894, 0.0981, 0.6533], ["O", 0.4779, 0.695, 0.6532], ["Si", 0.6381, 0.669, 0.8656], ["O", 0.2215, 0.0244, 0.4771], ["O", 0.2126, 0.3095, 0.941], ["O", 0.0048, 0.571, 0.5551], ["Ca", 0.1096, 0.7446, 0.9049], ["Si", 0.4843, 0.2769, 0.8794], ["Ca", 0.5019, 0.7818, 0.711], ["O", 0.946, 0.8804, 0.9081], ["Si", 0.3758, 0.5999, 0.5093], ["Ca", 0.8615, 0.9949, 0.7789], ["O", 0.3646, 0.2285, 0.855]]}, "definitions": "The barrier for holes is the channel's valence edge less the insulator's, and that for electrons is the insulator's conduction edge less the channel's. By our own rule, the glass's valence edge passes over one filled level for every 20 anions, which in oxides usually puts it 0.2 to 0.7 eV under the highest, and with nitrogen can put it further. Its conduction edge passes over up to as many empty levels that are spread over fewer than ten atoms.", "run_times": ["r²SCAN and HSE06 on the channel's crystal in our DFT code (8 atoms): 120 s on 16 vCPUs (Intel Xeon).", "melt, quench and vibrations of the glass with PET-MAD, 6 runs (117 atoms): 1,856 to 2,880 s each on 4 vCPUs (AMD EPYC).", "r²SCAN relaxation of the glass in our DFT code, 6 runs (117 atoms): 149 to 402 s each on 16 vCPUs (AMD EPYC).", "levels of the glass in our DFT code, once with HSE06 and twice with dielectric-dependent PBE0, 6 runs (117 atoms): 276 to 575 s each on 16 vCPUs (AMD EPYC).", "melt and quench of the insulator on the channel with PET-MAD, 10 runs (234 atoms): 1,043 to 1,129 s each on 16 vCPUs (AMD EPYC).", "r²SCAN relaxation of the stack in our DFT code, 10 runs (234 atoms): 159 to 394 s each on 16 vCPUs (AMD EPYC, Intel Xeon)."]}